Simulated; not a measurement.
{"formula": "Ca3Zn4Ge4", "space_group": "Immm", "property": "plasma frequency and Fermi velocity", "method": {"name": "r²SCAN", "program": "The DFT code and BoltzTraP2 26.3.1", "known_error": "In our tests on 28 metals, its plasma frequencies missed the measured ones by 13% in the median and were mostly too high, most of all in the magnets Fe and FeSn, at 1.7 and 2.6 times the measured."}, "notes": ["BoltzTraP2 interpolated the bands from 1149 irreducible k-points. The sums over the Fermi surface are at 300 K, without spin–orbit coupling. The plasma frequency is Drude's, unscreened. All electrons are taken to have one mean free path λ, which isn't calculated. Correlations that make electrons heavier are left out."], "values": {"plasma_frequency_eV": 3.34, "rms_fermi_velocity_1e5_m_per_s": 6.25, "resistivity_times_mean_free_path_1e-16_ohm_m2": 29.0, "lowest_plasma_frequency_eV": 1.4, "highest_plasma_frequency_eV": 4.04, "resistivity_times_mean_free_path_along_best_axis_1e-16_ohm_m2": 20.2, "resistivity_times_mean_free_path_along_worst_axis_1e-16_ohm_m2": 152}, "structure": {"cell": {"a": 4.233, "b": 4.215, "c": 25.147}, "sites": [["Ca", "2a", 0, 0, 0], ["Ca", "4j", 0.5, 0, 0.3533], ["Zn", "4i", 0, 0, 0.2507], ["Zn", "4j", 0.5, 0, 0.0946], ["Ge", "4i", 0, 0, 0.4511], ["Ge", "4j", 0.5, 0, 0.1911]], "relaxed_in": "r²SCAN", "starting_structure": "a calculated one from the Open Quantum Materials Database"}, "ground_state": {"method": "r²SCAN", "program": "dft", "energy_above_hull_meV_per_atom": 9, "magnetic_order": "none"}, "notes_on_the_results": {"notes": ["The plasma frequency is 4.04 eV along b, 3.90 along a and 1.40 along c, with a root mean square of 3.34. On their own k-mesh, these sums have 0.22 states per eV and atom at the Fermi level.", "The resistivity times λ is 20.2 × 10⁻¹⁶ Ω m² along b, 21.1 along a and 152 along c, with a harmonic mean of 29.0."]}, "run_times": {"this_property": ["r²SCAN single point with band energies, 7 runs (11 atoms, 200 k-points): from 11 s (bands at 174 k-points) to 30 s (bands at 1,149 k-points) on 16 vCPUs (AMD EPYC), summing to 2.0 min.", "BoltzTraP2, band interpolation and Boltzmann transport, 4 runs (11 atoms, 5 bands): from 4 s (75 irreducible k-points) to 8 s (1,149 irreducible k-points) on 4 vCPUs (AMD EPYC), summing to 20 s.", "Together these used 34 vCPU-minutes."]}}